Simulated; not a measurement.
{"material": "HfPd₃ on Si(001)", "family": "metallic compounds on silicon and germanium", "design": {"semiconductor": "Si", "face": "(001)", "contact": "HfPd3"}, "name": "HfPd₃ on Si(001)", "semiconductor": "Si", "semiconductor_face": "(001)", "contact": "HfPd3", "contact_structure": "relaxed from COD 1523506", "contact_space_group": "P6_3/mmc", "spin": "none, so any magnetic order is left out", "terminating_element": null, "segregated_element": null, "method": "Periodic cells of alternating semiconductor and contact, each with two interfaces and its own orientation of the contact, which takes the strain. The learned potential PET-MAD chose each cell's endings and arrangement. Our DFT code then relaxed all but the semiconductor's middle in r²SCAN (PAW, 480 eV). A barrier joins r²SCAN's Fermi level to the bulk's HSE06 band edges through the electrostatic potential in that middle, with spin–orbit coupling in the valence edge. It and the interface energy are means of the cell's two interfaces. The interface energy is against the bulk semiconductor and the strained contact, whose strain energy is the learned potential's, at the chemical potentials given, which are in the middle of any range that is left free, and against the pure element for any added atoms. That with no reservoir has each cell at the potentials that favour it least, of those that the two crystals allow. A relaxation has settled once its forces are under 0.12 eV/Å and the next step promises under 0.03 eV, or once they are under 0.35 eV/Å and two steps have gained under 0.03 eV.", "check_against_measurements": {"summary": "This method failed its comparison with measurements on such contacts. Against published barriers of 12 compound contacts on Si and Ge, half of them sputtered nitrides and most with one reading, it was 0.30 eV off (root mean square). The difference between two contacts was 0.36 eV off, which is worse than the 0.26 eV of predicting none, and had the right sign in only 7 of 18 pairs that differ by 0.2 eV or more. Three of the nitrides, including the worst miss, had an amorphous layer at the interface, which the calculation lacks, but it fails without them too. SiGe and interface energies are unchecked. So these values are this method's, and aren't known to be a real contact's.", "properties": {}}, "notes": ["every interface is clean and at 0 K; the search lets the outer 3 to 4 Å of each crystal mix, which for a reactive metal can take up most or all of the contact, as that may be only 11 Å thick", "the search is short and can miss the lowest arrangement, and the barriers have no image lowering or band bending", "the k-mesh is shifted to leave out the zone's centre, so states at a band's very edge aren't sampled; a negative barrier means that the Fermi level lies in the band, and its size is rough", "VASP supplied the band edges' small steps from the k-mesh to the true extrema, and the spin–orbit shift"], "caution": "Some of these results are doubtful; see the notes after them.", "electron_barrier_eV": 0.58, "hole_barrier_eV": 0.54, "hse06_band_gap_eV": 1.12, "interface_energy_J_per_m2": 0.72, "interface_energy_with_no_reservoir_J_per_m2": 1.11, "values_are": "means over the cells", "cells_without_a_result": 0, "barrier_standard_error_eV": 0.14, "barrier_standard_error_is": "from the 0.14 eV by which such a contact's cells usually scatter", "chemical_potentials_against_the_elements_eV": {"Si": 0.0, "Hf": -1.78, "Pd": -0.59}, "cells": [{"contact_face": "(0001)", "contact_strains_percent": [-3.2, -6.9], "area_angstrom2": 74.0, "formula": "Hf23Pd75Si91", "electron_barrier_eV": 0.58, "hole_barrier_eV": 0.54, "interface_energy_J_per_m2": 0.72, "k_mesh": [6, 2, 1], "largest_force_eV_per_angstrom": 0.063, "relaxation_settled": true, "thickest_mixed_layer_angstrom": 2.9, "contact_atoms": 98, "contact_atoms_over_3.6_angstrom_from_the_semiconductors": 51, "structure_from_the_learned_potential": {"lattice_angstrom": [[3.846, 3.846, 0.0], [-11.539, 7.693, 0.0], [3.656, -1.616, 44.255]], "species": ["Pd", "Hf", "Pd", "Pd", "Hf", "Hf", "Pd", "Pd", "Pd", "Pd", "Pd", "Pd", "Hf", "Pd", "Si", "Si", "Pd", "Hf", "Pd", "Si", "Hf", "Pd", "Pd", "Si", "Si", "Pd", "Pd", "Pd", "Pd", "Pd", "Pd", "Si", "Si", "Si", "Si", "Si", "Si", "Si", "Si", "Si", "Si", "Si", "Si", "Si", "Si", "Si", "Si", "Si", "Si", "Si", "Si", "Si", "Si", "Si", "Si", "Si", "Si", "Si", "Si", "Si", "Si", "Si", "Si", "Si", "Si", "Si", "Si", "Si", "Si", "Si", "Si", "Si", "Si", "Si", "Si", "Si", "Si", "Si", "Si", "Si", "Si", "Si", "Si", "Si", "Si", "Si", "Si", "Si", "Si", "Si", "Si", "Si", "Si", "Si", "Si", "Si", "Si", "Si", "Si", "Si", "Si", "Si", "Si", "Si", "Si", "Si", "Si", "Si", "Si", "Si", "Si", "Pd", "Si", "Si", "Pd", "Pd", "Pd", "Pd", "Hf", "Hf", "Pd", "Si", "Pd", "Pd", "Pd", "Pd", "Si", "Si", "Si", "Pd", "Pd", "Pd", "Pd", "Pd", "Pd", "Pd", "Pd", "Hf", "Pd", "Hf", "Hf", "Hf", "Hf", "Hf", "Pd", "Pd", "Pd", "Pd", "Pd", "Pd", "Pd", "Pd", "Pd", "Pd", "Pd", "Pd", "Pd", "Pd", "Pd", "Pd", "Pd", "Pd", "Hf", "Hf", "Hf", "Hf", "Hf", "Hf", "Pd", "Pd", "Pd", "Pd", "Pd", "Pd", "Pd", "Pd", "Pd", "Pd", "Pd", "Pd", "Pd", "Pd", "Pd", "Pd", "Pd", "Pd", "Hf", "Hf", "Hf"], "cartesian_positions_angstrom": [[3.033, 3.295, -16.368], [-5.499, 8.015, -16.349], [-2.908, 7.296, -16.332], [-4.828, 5.39, -16.31], [-4.164, 2.827, -16.129], [1.115, 1.514, -16.16], [0.387, 4.037, -16.059], [-2.207, 4.674, -16.046], [-7.352, 6.034, -15.977], [-1.515, 2.027, -15.791], [-9.892, 6.707, -15.597], [-7.878, 8.62, -14.943], [-3.538, 5.917, -13.967], [-6.048, 4.532, -13.934], [-6.201, 6.982, -13.843], [-2.169, 3.304, -13.825], [-0.599, 5.3, -13.789], [2.953, 3.562, -13.725], [0.191, 2.539, -13.559], [-9.788, 8.347, -13.411], [-4.852, 9.448, -13.406], [-4.01, 3.76, -12.26], [-7.63, 8.074, -12.177], [0.464, 4.29, -11.847], [-2.937, 7.546, -11.812], [-1.777, 2.323, -11.527], [-6.786, 10.806, -11.489], [-5.752, 5.888, -11.461], [1.947, 2.387, -11.34], [-1.809, 5.411, -11.309], [-4.958, 8.512, -10.931], [0.023, 1.224, -10.403], [-7.701, 6.639, -10.118], [-3.89, 4.98, -10.104], [0.026, 6.392, -10.02], [-7.716, 9.109, -9.949], [-1.812, 1.926, -8.924], [-5.787, 5.849, -8.889], [1.791, 1.897, -8.842], [-1.956, 5.712, -8.83], [-5.758, 9.684, -8.796], [-1.995, 7.713, -7.554], [1.887, 3.852, -7.541], [-5.67, 7.727, -7.472], [-1.837, 3.81, -7.477], [-9.661, 7.724, -7.424], [3.791, 3.842, -6.116], [-3.817, 7.697, -6.081], [-7.665, 7.697, -6.143], [0.032, 3.853, -6.096], [-3.853, 3.838, -6.186], [0.0, 1.923, -4.76], [-7.693, 5.77, -4.76], [-7.693, 9.616, -4.76], [0.0, 5.77, -4.76], [-3.846, 5.77, -4.76], [-5.77, 9.616, -3.4], [-1.923, 5.77, -3.4], [-5.77, 5.77, -3.4], [1.923, 1.923, -3.4], [-1.923, 1.923, -3.4], [-9.616, 7.693, -2.04], [-1.923, 7.693, -2.04], [-5.77, 7.693, -2.04], [1.923, 3.846, -2.04], [-1.923, 3.846, -2.04], [-3.846, 7.693, -0.68], [0.0, 3.846, -0.68], [-3.846, 3.846, -0.68], [-7.693, 7.693, -0.68], [3.846, 3.846, -0.68], [-7.693, 5.77, 0.68], [0.0, 5.77, 0.68], [-3.846, 5.77, 0.68], [-7.693, 9.616, 0.68], [0.0, 1.923, 0.68], [-1.923, 5.77, 2.04], [1.923, 1.923, 2.04], [-1.923, 1.923, 2.04], [-5.77, 5.77, 2.04], [-5.77, 9.616, 2.04], [-1.923, 7.693, 3.4], [1.923, 3.846, 3.4], [-1.923, 3.846, 3.4], [-5.77, 7.693, 3.4], [-9.616, 7.693, 3.4], [0.0, 3.846, 4.76], [-7.693, 7.693, 4.76], [3.846, 3.846, 4.76], [-3.846, 3.846, 4.76], [-3.846, 7.693, 4.76], [0.016, 5.771, 6.15], [-7.724, 9.615, 6.107], [-0.026, 1.926, 6.155], [-3.792, 5.772, 6.096], [-7.712, 5.762, 6.117], [-5.728, 5.772, 7.385], [-5.817, 9.581, 7.467], [1.915, 1.95, 7.497], [-1.905, 5.758, 7.522], [-1.938, 1.936, 7.577], [-5.71, 3.904, 8.783], [-9.611, 7.677, 8.78], [-5.763, 7.616, 8.82], [1.878, 3.836, 8.946], [-1.924, 3.876, 8.96], [-3.792, 8.128, 10.028], [-7.7, 7.202, 10.075], [0.051, 0.118, 10.183], [-3.905, 4.143, 10.281], [-0.04, 3.775, 10.416], [-4.763, 6.272, 11.22], [-0.077, 5.926, 11.572], [-6.827, 10.036, 11.687], [0.059, 1.818, 11.792], [-8.61, 8.486, 11.9], [-8.253, 5.692, 11.876], [-2.314, 7.477, 12.069], [2.226, 3.272, 12.947], [-3.518, 4.664, 13.031], [-0.719, 4.01, 13.2], [-4.33, 7.59, 13.444], [-2.554, 1.984, 13.573], [-10.429, 7.722, 13.73], [-6.368, 8.845, 13.739], [-5.988, 5.943, 13.758], [-1.226, 6.244, 13.83], [-8.082, 7.177, 14.002], [-0.251, 1.876, 14.203], [-2.802, 7.447, 15.273], [2.932, 3.602, 15.622], [-2.174, 4.871, 15.678], [-7.978, 8.682, 16.003], [-4.072, 3.019, 15.906], [-5.35, 7.994, 16.084], [-7.367, 6.066, 16.14], [1.071, 1.682, 16.132], [0.382, 4.253, 16.162], [-1.547, 2.336, 16.17], [-9.935, 6.728, 16.331], [-4.742, 5.519, 16.295], [-0.514, 1.234, 18.433], [-6.925, 7.631, 18.378], [-1.832, 6.382, 18.096], [-3.702, 4.426, 18.474], [1.421, 3.172, 18.481], [-4.991, 9.537, 18.564], [-1.173, 3.838, 18.458], [-7.601, 10.205, 18.533], [-6.287, 5.049, 18.572], [0.743, 5.751, 18.466], [-9.485, 8.304, 18.55], [-4.344, 7.004, 18.581], [-1.609, 2.322, 20.826], [-8.025, 8.73, 20.92], [-2.887, 7.443, 20.912], [-4.194, 2.962, 20.814], [0.95, 1.68, 20.893], [-5.475, 8.091, 20.889], [2.877, 3.607, 20.904], [-7.381, 6.182, 20.889], [-2.25, 4.904, 20.817], [0.309, 4.246, 20.92], [-9.952, 6.81, 21.003], [-4.808, 5.518, 21.03], [-2.696, 3.401, 23.149], [-9.1, 9.801, 23.298], [-3.968, 8.524, 23.174], [-0.124, 2.733, 23.276], [-6.551, 9.156, 23.335], [-5.257, 4.036, 23.364], [1.817, 4.675, 23.28], [-8.448, 7.25, 23.348], [-3.326, 5.97, 23.363], [-11.036, 7.894, 23.378], [-5.904, 6.609, 23.293], [-0.781, 5.335, 23.261], [2.887, 3.573, 25.808], [-7.326, 6.148, 25.64], [-2.259, 4.882, 25.64], [-4.162, 2.982, 25.644], [0.971, 1.646, 25.818], [-5.435, 8.045, 25.597], [-1.596, 2.299, 25.611], [-8.01, 8.694, 25.815], [-2.897, 7.468, 25.742], [0.323, 4.216, 25.607], [-9.929, 6.779, 25.745], [-4.799, 5.534, 26.012]]}, "structure_relaxed_in_r2scan": {"lattice_angstrom": [[3.846, 3.846, 0.0], [-11.539, 7.693, 0.0], [3.652, -1.604, 44.259]], "species": ["Pd", "Hf", "Pd", "Pd", "Hf", "Hf", "Pd", "Pd", "Pd", "Pd", "Pd", "Pd", "Hf", "Pd", "Si", "Si", "Pd", "Hf", "Pd", "Si", "Hf", "Pd", "Pd", "Si", "Si", "Pd", "Pd", "Pd", "Pd", "Pd", "Pd", "Si", "Si", "Si", "Si", "Si", "Si", "Si", "Si", "Si", "Si", "Si", "Si", "Si", "Si", "Si", "Si", "Si", "Si", "Si", "Si", "Si", "Si", "Si", "Si", "Si", "Si", "Si", "Si", "Si", "Si", "Si", "Si", "Si", "Si", "Si", "Si", "Si", "Si", "Si", "Si", "Si", "Si", "Si", "Si", "Si", "Si", "Si", "Si", "Si", "Si", "Si", "Si", "Si", "Si", "Si", "Si", "Si", "Si", "Si", "Si", "Si", "Si", "Si", "Si", "Si", "Si", "Si", "Si", "Si", "Si", "Si", "Si", "Si", "Si", "Si", "Si", "Si", "Si", "Si", "Si", "Pd", "Si", "Si", "Pd", "Pd", "Pd", "Pd", "Hf", "Hf", "Pd", "Si", "Pd", "Pd", "Pd", "Pd", "Si", "Si", "Si", "Pd", "Pd", "Pd", "Pd", "Pd", "Pd", "Pd", "Pd", "Hf", "Pd", "Hf", "Hf", "Hf", "Hf", "Hf", "Pd", "Pd", "Pd", "Pd", "Pd", "Pd", "Pd", "Pd", "Pd", "Pd", "Pd", "Pd", "Pd", "Pd", "Pd", "Pd", "Pd", "Pd", "Hf", "Hf", "Hf", "Hf", "Hf", "Hf", "Pd", "Pd", "Pd", "Pd", "Pd", "Pd", "Pd", "Pd", "Pd", "Pd", "Pd", "Pd", "Pd", "Pd", "Pd", "Pd", "Pd", "Pd", "Hf", "Hf", "Hf"], "cartesian_positions_angstrom": [[3.074, 3.278, -16.347], [-5.511, 8.015, -16.318], [-2.892, 7.286, -16.311], [-4.82, 5.368, -16.319], [-4.128, 2.798, -16.15], [1.176, 1.489, -16.151], [0.431, 4.039, -16.056], [-2.189, 4.658, -16.086], [-7.336, 6.042, -16.025], [-1.464, 2.045, -15.82], [-9.856, 6.701, -15.562], [-7.846, 8.622, -14.8], [-3.598, 5.937, -13.947], [-6.085, 4.564, -13.902], [-6.222, 7.002, -13.801], [-2.185, 3.286, -13.838], [-0.728, 5.328, -13.806], [2.929, 3.656, -13.704], [0.169, 2.582, -13.544], [-9.782, 8.421, -13.375], [-4.855, 9.444, -13.401], [-4.01, 3.753, -12.282], [-7.664, 8.017, -12.082], [0.409, 4.357, -11.884], [-2.99, 7.611, -11.804], [-1.789, 2.286, -11.508], [-6.873, 10.804, -11.586], [-5.677, 5.911, -11.44], [1.894, 2.442, -11.338], [-1.857, 5.46, -11.293], [-5.035, 8.52, -10.904], [0.028, 1.215, -10.396], [-7.675, 6.583, -10.088], [-3.866, 4.913, -10.074], [0.023, 6.333, -9.983], [-7.702, 9.163, -9.951], [-1.796, 1.905, -8.908], [-5.749, 5.83, -8.881], [1.807, 1.894, -8.844], [-1.954, 5.699, -8.802], [-5.736, 9.662, -8.763], [-1.985, 7.702, -7.543], [1.886, 3.84, -7.527], [-5.676, 7.702, -7.453], [-1.853, 3.792, -7.466], [-9.667, 7.714, -7.43], [3.793, 3.844, -6.115], [-3.811, 7.697, -6.078], [-7.676, 7.697, -6.145], [0.024, 3.85, -6.096], [-3.856, 3.832, -6.178], [0.0, 1.923, -4.76], [-7.693, 5.77, -4.76], [-7.693, 9.616, -4.76], [0.0, 5.77, -4.76], [-3.846, 5.77, -4.76], [-5.77, 9.616, -3.4], [-1.923, 5.77, -3.4], [-5.77, 5.77, -3.4], [1.923, 1.923, -3.4], [-1.923, 1.923, -3.4], [-9.616, 7.693, -2.04], [-1.923, 7.693, -2.04], [-5.77, 7.693, -2.04], [1.923, 3.846, -2.04], [-1.923, 3.846, -2.04], [-3.846, 7.693, -0.68], [0.0, 3.846, -0.68], [-3.846, 3.846, -0.68], [-7.693, 7.693, -0.68], [3.846, 3.846, -0.68], [-7.693, 5.77, 0.68], [0.0, 5.77, 0.68], [-3.846, 5.77, 0.68], [-7.693, 9.616, 0.68], [0.0, 1.923, 0.68], [-1.923, 5.77, 2.04], [1.923, 1.923, 2.04], [-1.923, 1.923, 2.04], [-5.77, 5.77, 2.04], [-5.77, 9.616, 2.04], [-1.923, 7.693, 3.4], [1.923, 3.846, 3.4], [-1.923, 3.846, 3.4], [-5.77, 7.693, 3.4], [-9.616, 7.693, 3.4], [0.0, 3.846, 4.76], [-7.693, 7.693, 4.76], [3.846, 3.846, 4.76], [-3.846, 3.846, 4.76], [-3.846, 7.693, 4.76], [-0.007, 5.769, 6.144], [-7.722, 9.621, 6.098], [-0.041, 1.935, 6.135], [-3.821, 5.774, 6.108], [-7.712, 5.768, 6.115], [-5.756, 5.797, 7.418], [-5.814, 9.6, 7.454], [1.9, 1.979, 7.457], [-1.929, 5.763, 7.523], [-1.954, 1.95, 7.546], [-5.756, 3.908, 8.793], [-9.638, 7.72, 8.73], [-5.793, 7.669, 8.843], [1.868, 3.86, 8.905], [-1.956, 3.866, 8.958], [-3.815, 8.011, 10.102], [-7.763, 7.432, 10.093], [0.037, 0.159, 10.147], [-3.937, 4.09, 10.302], [-0.044, 3.757, 10.348], [-4.799, 6.198, 11.255], [-0.137, 5.864, 11.589], [-6.781, 10.08, 11.658], [0.103, 1.857, 11.785], [-8.54, 8.556, 12.035], [-8.19, 5.78, 11.782], [-2.273, 7.47, 12.102], [2.216, 3.334, 12.942], [-3.501, 4.684, 13.074], [-0.685, 3.988, 13.287], [-4.284, 7.593, 13.37], [-2.588, 2.028, 13.542], [-10.428, 7.654, 13.723], [-6.297, 8.808, 13.716], [-5.957, 5.96, 13.81], [-1.2, 6.232, 13.892], [-8.056, 7.144, 14.031], [-0.277, 1.802, 14.194], [-2.822, 7.401, 15.243], [2.929, 3.53, 15.638], [-2.156, 4.839, 15.77], [-7.961, 8.642, 15.986], [-4.072, 2.984, 15.974], [-5.338, 7.951, 16.095], [-7.351, 6.025, 16.164], [1.073, 1.614, 16.118], [0.408, 4.204, 16.148], [-1.542, 2.282, 16.165], [-9.915, 6.686, 16.33], [-4.722, 5.471, 16.279], [-0.486, 1.207, 18.451], [-6.901, 7.605, 18.41], [-1.794, 6.347, 18.245], [-3.671, 4.39, 18.489], [1.456, 3.134, 18.474], [-4.965, 9.504, 18.572], [-1.146, 3.792, 18.462], [-7.577, 10.171, 18.534], [-6.268, 5.022, 18.559], [0.782, 5.715, 18.494], [-9.456, 8.272, 18.554], [-4.315, 6.979, 18.569], [-1.584, 2.304, 20.856], [-8.0, 8.711, 20.922], [-2.861, 7.423, 20.922], [-4.162, 2.943, 20.846], [0.978, 1.661, 20.903], [-5.448, 8.069, 20.902], [2.901, 3.586, 20.918], [-7.357, 6.157, 20.892], [-2.222, 4.882, 20.835], [0.335, 4.229, 20.898], [-9.925, 6.79, 20.979], [-4.786, 5.501, 20.977], [-2.675, 3.393, 23.214], [-9.078, 9.79, 23.335], [-3.945, 8.515, 23.223], [-0.105, 2.72, 23.272], [-6.534, 9.144, 23.33], [-5.237, 4.02, 23.345], [1.84, 4.667, 23.275], [-8.428, 7.243, 23.342], [-3.302, 5.961, 23.346], [-11.02, 7.887, 23.364], [-5.888, 6.602, 23.27], [-0.761, 5.324, 23.26], [2.911, 3.559, 25.791], [-7.308, 6.136, 25.632], [-2.238, 4.87, 25.641], [-4.142, 2.964, 25.652], [0.996, 1.636, 25.784], [-5.415, 8.039, 25.591], [-1.576, 2.284, 25.61], [-7.988, 8.679, 25.837], [-2.876, 7.451, 25.722], [0.345, 4.21, 25.632], [-9.903, 6.768, 25.777], [-4.788, 5.521, 25.939]]}}], "notes_on_the_results": {"notes": ["in its cell the two crystals have mixed, so the interface isn't abrupt: the barrier there is that of the mixed layer found, and not of the contact's own crystal and face, and the interface energy includes the heat of that reaction, as far as this thin cell and short search let it go", "the search could add or remove atoms at the chemical potentials given, as if from a reservoir, and the interface energy includes what that gained; had the two crystals been their only source, with pure elements left over, the same cells would give 1.11 J/m², or less if those elements reacted in turn"]}, "run_times": ["structure search with the learned potential PET-MAD (189 atoms): 1,216 s on 16 vCPUs (AMD EPYC).", "r²SCAN relaxation in our DFT code (189 atoms): 939 s on 16 vCPUs (AMD EPYC).", "r²SCAN single point in our DFT code (189 atoms): 4,595 s on 16 vCPUs (Intel Xeon)."]}